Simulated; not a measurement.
{"material": "amorphous Sn₁₅Ge₁₂Se₇₃", "family": "infrared chalcogenide glasses", "design": {"base": "Se", "second": "Ge", "second_percent": 12, "third": "Sn", "third_percent": 15, "fourth": null, "fourth_percent": 0}, "nominal_atomic_percent": {"Ge": 12.0, "Se": 73.0, "Sn": 15.0}, "method": "One cell of this glass, which learned potentials quenched from the melt and DFT then relaxed. One cell's values scatter about the glass's. The melts were cooled under a load, which was chosen to bring six trial glasses near their measured densities. So fast a quench leaves more disorder than a real glass has, and the composition may really crystallise or unmix. VASP then calculated the cells in r²SCAN+rVV10 at one k-point, without spin. A cell counts as relaxed if no force is over 0.15 eV/Å. A learned potential proposes how the ions follow a strain or a field, and directions in which it slides are pinned. That can leave one cell's modulus a fifth too high. The moduli are Voigt's averages, an upper bound. Neighbours are counted within 0.4 Å of the sum of their covalent radii but not across four-membered rings, and their means are over the atoms. The mean bond length averages each kind of bond's median. The formation energy is from the elements' crystals and molecules, whose runs had their own cutoff and k-meshes, with no correction. The electrons' responses are plain r²SCAN's. The spectrum is of independent electrons on a finer mesh, with the empty bands raised by HSE06's shift. Tauc's line is fitted where α is 100,000 to 400,000 per cm. The index is at 1550 nm, from that spectrum alone. The index leaves out the defects' absorption, below the Tauc gap or under 0.25 eV in r²SCAN. A nearly gapless cell's index can be a fifth from the others'.", "check_against_measurements": {"summary": "Against measurements on chalcogenide films and glasses, this method's mean error, and its root-mean-square error in a change, were: density 3% low and 4% (32 cases, and 1 with no value); Young's modulus 14% low and 20% (32 cases); index 7% high and 11% (18 cases); dielectric constant κ 4% high and 24% (8 cases, and 2 with no value); Tauc gap 22% low and 29% (27 cases). Over amorphous materials of all sorts, they were 1% high and 2% for 50 bond lengths, and 1% high and 13% for 53 coordination numbers. Between like materials the Tauc gap did no better than predicting no change. There were too few cases to judge dielectric constant κ. No formation energy or thermal conductivity was compared.", "properties": {"density": {"bar": "met", "least_change_taken_as_resolved": "10%"}, "Young's modulus": {"bar": "missed, with an error in a change of 20%, against a bar of 13% and 44% for predicting no change", "least_change_taken_as_resolved": "22%"}, "refractive index": {"bar": "missed, with an error in a change of 11%, against a bar of 3.5% and 22% for predicting no change", "least_change_taken_as_resolved": "13%"}, "mean bond length": {"bar": "missed, with an error in a change of 2.7% among films, against a bar of 2% and 22% for predicting no change", "least_change_taken_as_resolved": "4%"}, "mean coordination number": {"bar": "missed, with an error in a change of 13% (15% among films), against a bar of 10% and 69% for predicting no change", "least_change_taken_as_resolved": "17%"}}, "failed": {"Tauc gap, between like materials": "an error in a change of 29%, against a bar of 9% and 24% for predicting no change"}}, "atoms_in_the_cell": {"Ge": 12, "Se": 73, "Sn": 15}, "density_g_per_cm3": 4.584, "youngs_modulus_gpa": 18.938, "mean_coordination": 2.58, "mean_bond_length_angstrom": 2.469, "formation_energy_ev_per_atom": -0.198, "bulk_modulus_gpa": 14.192, "shear_modulus_gpa": 7.411, "failures": [], "structure_from_the_learned_potential": {"cubic_cell_side_angstrom": 14.524, "positions_angstrom": {"Ge": [[9.118, 5.931, 5.865], [8.763, 12.566, 2.741], [4.005, 1.471, 5.433], [7.303, 9.63, 12.799], [12.924, 1.801, 6.561], [8.155, 0.697, 12.09], [2.137, 13.045, 12.603], [13.471, 7.126, 12.53], [14.13, 12.518, 0.471], [6.609, 10.328, 9.045], [4.452, 9.907, 5.993], [13.901, 11.28, 6.266]], "Se": [[3.937, 3.775, 13.832], [1.183, 8.563, 8.867], [9.7, 9.615, 12.783], [6.721, 13.899, 13.514], [4.46, 10.867, 8.179], [13.534, 9.094, 5.374], [11.581, 14.448, 5.84], [12.033, 6.059, 14.02], [10.143, 11.407, 4.338], [8.515, 10.481, 1.554], [9.997, 14.419, 1.927], [8.382, 4.097, 2.245], [0.31, 0.769, 7.532], [2.839, 2.06, 10.261], [6.786, 12.996, 3.953], [12.296, 9.283, 0.736], [11.963, 11.131, 7.649], [9.256, 2.41, 13.287], [11.966, 11.584, 0.863], [0.143, 9.834, 10.588], [7.179, 6.448, 14.501], [13.821, 2.677, 12.955], [9.19, 7.055, 3.805], [9.238, 5.811, 11.298], [12.578, 6.998, 10.31], [6.852, 5.468, 6.304], [1.28, 11.694, 7.563], [1.226, 5.808, 3.614], [1.507, 3.352, 1.448], [13.889, 3.238, 4.954], [0.076, 9.543, 3.352], [2.964, 12.659, 10.502], [2.879, 11.126, 13.822], [4.469, 5.242, 3.206], [3.673, 11.385, 4.347], [4.056, 6.025, 9.569], [6.498, 7.374, 12.43], [3.973, 14.357, 7.102], [9.586, 13.384, 11.593], [5.894, 3.569, 12.512], [6.552, 9.089, 5.237], [9.946, 9.914, 10.482], [6.277, 11.144, 11.274], [14.174, 12.876, 4.554], [8.269, 11.67, 8.017], [13.487, 9.4, 13.126], [14.089, 6.4, 2.063], [14.011, 0.007, 1.656], [0.115, 4.706, 8.526], [2.518, 0.625, 3.823], [12.112, 1.862, 10.102], [11.363, 5.029, 10.618], [6.257, 1.657, 4.62], [3.37, 3.615, 6.268], [3.973, 8.959, 2.088], [9.974, 3.712, 5.579], [6.902, 3.015, 8.908], [6.038, 0.758, 0.754], [6.498, 10.534, 0.329], [3.135, 7.944, 6.162], [11.569, 3.02, 8.133], [9.716, 0.158, 7.238], [7.29, 0.901, 9.825], [6.668, 7.978, 8.932], [10.454, 7.208, 7.373], [1.158, 6.224, 12.498], [11.756, 2.928, 1.653], [1.529, 11.278, 1.244], [14.293, 12.983, 12.66], [3.009, 0.444, 13.642], [3.172, 7.642, 0.308], [11.561, 6.732, 3.342], [12.69, 12.427, 9.445]], "Sn": [[4.779, 3.671, 10.233], [7.862, 11.251, 5.505], [4.815, 5.729, 0.724], [1.751, 2.798, 8.074], [10.843, 14.214, 9.538], [2.219, 8.18, 3.794], [2.142, 13.189, 5.554], [9.127, 7.647, 9.522], [11.779, 4.201, 3.837], [13.695, 4.243, 0.514], [6.564, 4.107, 4.083], [0.833, 1.399, 14.509], [2.827, 9.944, 10.981], [8.36, 1.747, 1.108], [1.536, 6.211, 9.96]]}}, "structure_relaxed_by_dft": {"cubic_cell_side_angstrom": 14.501, "positions_angstrom": {"Ge": [[8.989, 5.886, 5.933], [8.862, 12.45, 2.625], [3.981, 1.489, 5.422], [7.331, 9.56, 12.799], [12.702, 1.848, 6.544], [8.024, 0.652, 12.036], [2.167, 12.964, 12.631], [13.68, 7.162, 12.477], [14.206, 12.642, 0.551], [6.749, 10.267, 9.003], [4.44, 9.843, 6.036], [13.875, 11.274, 6.262]], "Se": [[3.926, 3.731, 13.732], [1.311, 8.731, 9.103], [9.719, 9.656, 12.777], [6.603, 13.835, 13.475], [4.518, 10.823, 8.251], [13.734, 9.04, 5.363], [11.429, 14.436, 5.784], [12.245, 6.453, 14.173], [10.17, 11.375, 4.346], [8.625, 10.314, 1.477], [10.053, 14.312, 1.757], [8.197, 4.057, 2.146], [0.143, 0.862, 7.519], [2.653, 2.197, 10.177], [6.79, 12.862, 3.692], [13.515, 9.182, 1.577], [11.941, 11.022, 7.637], [9.159, 2.339, 13.245], [12.418, 11.238, 1.296], [13.968, 9.72, 10.289], [7.203, 6.321, 14.436], [13.56, 2.701, 12.852], [8.983, 7.107, 3.927], [9.325, 5.788, 11.505], [12.562, 6.978, 10.369], [6.696, 5.472, 6.348], [1.235, 11.715, 7.603], [1.045, 5.696, 4.027], [1.409, 3.454, 1.274], [13.671, 3.164, 4.821], [0.452, 9.7, 3.465], [2.886, 12.54, 10.478], [2.973, 11.2, 14.007], [4.357, 5.076, 3.143], [3.658, 11.368, 4.432], [4.02, 6.083, 9.453], [6.528, 7.327, 12.384], [3.894, 14.403, 7.148], [9.434, 13.305, 11.481], [5.841, 3.538, 12.347], [6.559, 9.061, 5.296], [9.908, 9.84, 10.441], [6.338, 11.092, 11.23], [14.145, 12.906, 4.58], [8.167, 11.829, 7.913], [14.264, 9.482, 12.597], [13.979, 6.275, 2.376], [13.878, 0.187, 1.616], [0.052, 4.894, 8.314], [2.521, 0.615, 3.807], [11.833, 1.831, 10.075], [11.443, 4.944, 10.856], [6.245, 1.643, 4.651], [3.34, 3.652, 6.221], [4.065, 8.84, 2.096], [9.779, 3.66, 5.484], [6.836, 3.0, 8.784], [5.985, 0.665, 0.812], [6.547, 10.392, 0.385], [3.139, 7.894, 6.259], [11.366, 3.059, 8.107], [9.465, 0.225, 7.04], [7.141, 0.88, 9.766], [6.758, 7.909, 8.91], [10.495, 6.927, 7.476], [1.234, 5.941, 12.427], [11.569, 3.045, 1.519], [1.842, 11.981, 1.407], [14.279, 12.942, 12.697], [2.928, 0.527, 13.478], [3.193, 7.583, 0.292], [11.34, 6.79, 3.428], [12.52, 12.609, 9.259]], "Sn": [[4.698, 3.684, 10.083], [7.845, 11.267, 5.411], [4.83, 5.643, 0.679], [1.606, 2.898, 7.954], [10.516, 14.247, 9.363], [2.461, 7.793, 3.797], [2.125, 13.203, 5.592], [9.193, 7.49, 9.609], [11.585, 4.253, 3.755], [13.571, 4.288, 0.451], [6.518, 4.094, 4.11], [0.722, 1.473, 14.332], [3.423, 9.929, 10.8], [8.313, 1.655, 1.094], [1.515, 6.211, 9.899]]}}, "run_times": ["melt and quench on a learned NEP in LAMMPS, and an anneal on PET-MAD-S 1.6, 6 runs (100 atoms): 1,253 to 1,322 s each on 4 vCPUs (AMD EPYC).", "r²SCAN+rVV10 relaxation in VASP, 6 runs (100 atoms): 561 to 1,603 s each on 16 vCPUs (AMD EPYC, Intel Xeon).", "r²SCAN response to a field in VASP, 4 runs (100 atoms): 1,561 to 3,301 s each on 16 vCPUs (AMD EPYC).", "r²SCAN+rVV10 force constants in VASP, 4 runs (100 atoms): 456 to 831 s each on 16 vCPUs (AMD EPYC).", "r²SCAN+rVV10 elastic constants in VASP, 6 runs (100 atoms): 679 to 1,385 s each on 16 vCPUs (AMD EPYC).", "HSE06 levels in VASP, 4 runs (100 atoms): 167 to 282 s each on 16 vCPUs (AMD EPYC).", "r²SCAN optical spectrum in VASP, 4 runs (100 atoms): 372 to 634 s each on 16 vCPUs (AMD EPYC)."]}